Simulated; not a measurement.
{"formula": "Li6NIBr2", "space_group": "C2/m", "property": "relaxed structure and formation energy", "method": {"name": "r²SCAN", "program": "dft", "known_error": "On compounds other than oxides and halides in our tests, it missed measured formation enthalpies by 0.06 eV per atom and volumes by 1.6% on average. Its competing phases and elements may have used any of our builds. Put on one zero, their energies agreed within 0.13 meV per atom in nine of ten, but about one magnetic run in fifty ended in another state."}, "notes": ["A learned potential took the relaxation's first steps, and DFT finished it. No distortion of lower symmetry was looked for, except any that an order of spins or orbitals brings, so the crystal may be unstable against one.", "The values with spin–orbit coupling rest on a further run, with no atom moved. All the others leave it out.", "The hull is built from a list of measured and predicted phases of these elements, in the same method. Most of those were relaxed by a learned potential and then loosely by DFT, which in a few left the potential's cell as it was.", "A label such as Li1 counts that element's sites, in the structure's order.", "The formation energy is relative to bcc Li, N₂ molecules, solid I₂ and solid Br₂.", "Our list of phases has no other structure of this formula, so none was compared.", "The gap in r²SCAN is typically 20 to 30% too narrow, by our tests."], "caution": "Some of these results are doubtful; see the notes after them.", "values": {"formation_energy_eV_per_atom": -1.155, "energy_above_hull_meV_per_atom": 18, "cohesive_energy_eV_per_atom": 2.97, "band_gap_eV": 3.01, "gap_is_direct": false, "least_direct_gap_eV": 3.04, "density_g_per_cm3": 2.85, "volume_Å3_per_atom": 19.94, "magnetic_order": "none", "formation_energy_with_spin_orbit_eV_per_atom": -1.151, "band_gap_with_spin_orbit_eV": 2.99, "least_direct_gap_with_spin_orbit_eV": 3.03, "dimensions_of_bonding": 3, "is_polar": false, "nearest_neighbours_Å": {"Li–N": 1.92, "Li–Br": 2.59, "Li–I": 2.77}, "neighbours": {"Li1": "1 N at 1.92 Å, 2 Li at 2.60 Å, 2 Br at 2.67 Å and 1 I at 2.77 Å [LiNBr₂I, with angles of 92, 99, 115 and 130°]", "Li2": "1 N at 1.92 Å, 2 Br at 2.59 and 2.92 Å, 4 Li at 2.60 to 2.84 Å and 1 I at 3.07 Å", "N": "6 Li at 1.92 Å", "I": "6 Li (2 at 2.77 and 4 at 3.07 Å)", "Br": "6 Li (2 at 2.59, 2 at 2.67 and 2 at 2.92 Å)"}, "lowest_mixture_of_other_formulas": [{"formula": "Li5NBr2", "space_group": "Immm", "share_of_atoms": 0.8, "formation_energy_eV_per_atom": -1.119, "structure_is_from": "the Materials Project"}, {"formula": "LiI", "space_group": "P6_3mc", "share_of_atoms": 0.2, "formation_energy_eV_per_atom": -1.39, "structure_is_from": "the Materials Project"}], "energy_above_that_mixture_meV_per_atom": 18}, "structure": {"cell": {"a": 8.535, "b": 8.345, "c": 6.765, "beta": 124.14}, "sites": [["Li", "4i", 0.1191, 0, 0.8292], ["Li", "8j", 0.1563, 0.1674, 0.2181], ["N", "2a", 0, 0, 0], ["I", "2b", 0, 0.5, 0], ["Br", "4h", 0, 0.2297, 0.5]], "relaxed_in": "r²SCAN", "before_relaxation": {"source": "a calculated one, made by putting other elements into a structure from the Materials Project or the Crystallography Open Database and relaxing it with the learned potential PET-OMat", "space_group": "C2/m", "cell": {"a": 8.575, "b": 8.265, "c": 6.934, "beta": 124.06}, "sites": [["Li", "4i", 0.1152, 0, 0.8268], ["Li", "8j", 0.1585, 0.17, 0.2118], ["N", "2a", 0, 0, 0], ["I", "2b", 0, 0.5, 0], ["Br", "4h", 0, 0.2305, 0.5]]}}, "notes_on_the_results": {"notes": ["Through its 1 N, 1 I and 2 Br, Li1 shares edges with 5 Li, and corners with 10 Li (Li–N/Br/I–Li 95 to 180°). Through its 1 N, 1 I and 2 Br, Li2 shares edges with 4 Li, and corners with 12 Li (Li–N/Br/I–Li 93 to 180°).", "The competing phase LiI in space group P6_3mc has its ions in tetrahedra, and isn't the usual form, which is rock salt.", "No moments survive from a start with parallel spins.", "The band gap is indirect, from the zone-boundary point k = (1, 0, −0.5) to Γ. The least direct gap lies at Γ. Here k is in the reciprocal axes of the conventional cell."]}, "run_times": {"relaxation_and_ground_state": ["r²SCAN single point, 3 runs (10 atoms): from 5 s (32 k-points) to 13 s (200 k-points) on 4 vCPUs (Intel Xeon), summing to 25 s.", "r²SCAN relaxation (10 atoms, 48 k-points, 5 steps): 9 s on 4 vCPUs (Intel Xeon).", "r²SCAN single point with band energies (10 atoms, 45 k-points, bands at 117 k-points): 9 s on 16 vCPUs (Intel Xeon).", "r²SCAN single point with band energies (10 atoms, 45 k-points, bands at 33 k-points): 9 s on 4 vCPUs (Intel Xeon).", "r²SCAN+SOC single point with band energies (10 atoms, 32 k-points, bands at 10 k-points): 4 s on 16 vCPUs (AMD EPYC).", "Together these used 6.3 vCPU-minutes."]}}